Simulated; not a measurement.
{"formula": "Ca5Ga2Sb6", "space_group": "Pbam", "property": "band gap", "method": {"name": "HSE06, without phonons or spin–orbit coupling, but for the values that name the coupling", "program": "dft"}, "notes": ["HSE06's band edges were sought on its k-mesh, at points where the ground state's bands lie at or near their edges, and where its own levels pointed to a narrower gap. So a place that symmetry doesn't fix is usually taken from those bands, and is only rough.", "The change that spin–orbit coupling makes to the gap is from HSE06 made self-consistent with it.", "In our tests on 16 gaps under 4 eV, HSE06 with the coupling was 0.2 eV narrower than measured on average, and it can be 1 eV narrower in an ionic crystal.", "Coordinates of k are in the reciprocal axes of the conventional cell.", "The remaining notes are on the crystal's structure and ground state.", "The ground state's band edges weren't searched for again with spin–orbit coupling, so its gap with that may be too wide. The ground state's two gaps alone don't show whether spin–orbit coupling has inverted the bands."], "caution": "Some of these results are doubtful; see the notes after them.", "values": {"band_gap_eV": 0.37, "gap_type": "direct", "valence_top_at": "near k = (0, 0.39, 0)", "conduction_bottom_at": "near k = (0, 0.39, 0)", "least_direct_gap_eV": 0.37, "band_gap_with_spin_orbit_eV": 0.3, "least_direct_gap_with_spin_orbit_eV": 0.3}, "measured": ["Measured: band gap 0.43 eV (orthorhombic).", "Measured: optical gap 0.43 eV (Ca5Ga2As6 type, optical absorption)."], "structure": {"cell": {"a": 12.056, "b": 13.959, "c": 4.439}, "sites": [["Ca", "2a", 0, 0, 0], ["Ca", "4g", 0.0914, 0.2475, 0], ["Ca", "4g", 0.1726, 0.516, 0], ["Ga", "4h", 0.1704, 0.7113, 0.5], ["Sb", "4g", 0.1624, 0.8219, 0], ["Sb", "4h", 0.0242, 0.4002, 0.5], ["Sb", "4h", 0.1553, 0.0922, 0.5]], "relaxed_in": "r²SCAN+rVV10", "starting_structure": "a calculated one from the Materials Project"}, "ground_state": {"method": "r²SCAN+rVV10", "program": "dft", "energy_above_hull_meV_per_atom": 0, "band_gap_eV": 0.11, "band_gap_with_spin_orbit_eV": 0.07, "magnetic_order": "none"}, "notes_on_the_results": {"notes": ["In so narrow a gap the coupling may have inverted the bands, which this calculation doesn't check."], "on_the_method": {"known_error": "In our tests on 27 semiconductors to which it gave under 1 eV, HSE06 missed the measured gap by 0.2 eV on average."}}, "run_times": {"this_property": ["HSE06 single point with band energies, 6 runs (26 atoms): from 50 s (12 k-points, bands at 4 k-points) to 93 s (24 k-points, bands at 7 k-points) on 32 vCPUs (AMD EPYC), summing to 7.1 min.", "HSE06+SOC single point with band energies, 3 runs (26 atoms, 24 k-points): from 18 min (bands at 2 k-points) to 60 min (bands at 7 k-points) on 8 vCPUs, summing to 2.2 h.", "Together these used 21 vCPU-hours."]}}